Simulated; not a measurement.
{"formula": "Ba(OH)Cl·4H2O", "space_group": "P-1", "property": "refractive index and optical absorption", "method": {"name": "r²SCAN+rVV10 by independent particles, moved to HSE06's gap, without excitons, local fields, phonons or spin–orbit coupling", "program": "dft", "known_error": "In our tests on 54 crystals with direct gaps over 1.2 eV, it missed the refractive index measured below the gap by 3% on average, while Abbe numbers were about a quarter too high, and absorption near the edge was often only half the measured."}, "notes": ["Local fields would lower the index and the absorption most for light polarised perpendicular to its layers. In our tests on four layered semiconductors, that index less the one within the layers was 0.2 to 0.6 too high, so a large birefringence may be half the real one, and a small one many times too small or of the wrong sign.", "The onsets share the error of HSE06's gap. In our tests on 19 crystals other than halides to which it gave over 6 eV, HSE06 missed the measured gap, mostly an edge of absorption, by 0.65 eV on average, and was usually too narrow.", "The remaining notes are on the crystal's structure and ground state.", "The gap in r²SCAN+rVV10 is typically 20 to 30% too narrow, by our tests."], "structure": {"cell": {"a": 6.22, "b": 7.213, "c": 7.913, "alpha": 90.55, "beta": 72.41, "gamma": 89.85}, "sites": [["Ba", "2i", 0.1736, 0.4401, 0.2194], ["O", "2i", 0.162, 0.6729, 0.9322], ["O", "2i", 0.1909, 0.6826, 0.4989], ["O", "2i", 0.2047, 0.3095, 0.6695], ["O", "2i", 0.4504, 0.3186, 0.8925], ["O", "2i", 0.4898, 0.284, 0.3528], ["H", "2i", 0.1413, 0.7953, 0.9874], ["H", "2i", 0.1239, 0.192, 0.6881], ["H", "2i", 0.1736, 0.8022, 0.4489], ["H", "2i", 0.2991, 0.6851, 0.8252], ["H", "2i", 0.3163, 0.3027, 0.5457], ["H", "2i", 0.3188, 0.6991, 0.5524], ["H", "2i", 0.3623, 0.313, 0.8068], ["H", "2i", 0.47, 0.7996, 0.12], ["H", "2i", 0.4629, 0.1553, 0.3306], ["Cl", "2i", 0.1685, -0.006, 0.2149]], "relaxed_in": "r²SCAN+rVV10", "starting_structure": "a guess, made by putting other elements into a known structure and scaling its cell"}, "values": {"refractive_index_at_long_wavelengths": 1.55, "electronic_permittivity": 2.42, "refractive_index_at_589_nm": 1.57, "refractive_index_at_589_nm_by_polarisation": {"at 20° from b": 1.56, "at 29° from c": 1.57, "at 23° from a": 1.57}, "birefringence_at_long_wavelengths": 0.013, "birefringence_at_589_nm": 0.014, "abbe_number": 63, "onset_of_direct_absorption_at_1_per_μm_eV": 6.61, "onset_above_band_gap_eV": 0.2, "onset_of_direct_absorption_at_10_per_μm_eV": 7.21, "direct_absorption_at_589_nm_per_μm": 0, "efficiency_of_an_ideal_solar_cell_0.5_μm_thick_by_direct_absorption_percent": 0.0}, "ground_state": {"method": "r²SCAN+rVV10", "program": "dft", "energy_above_hull_meV_per_atom": 7, "magnetic_order": "none"}, "notes_on_the_results": {"notes": ["Every transition is moved up by 1.14 eV, which makes the least direct gap 6.44 eV, as in HSE06. The band gap in HSE06 is 6.41 eV, and without phonons nothing is absorbed between the two.", "The transition across r²SCAN+rVV10's least direct gap, at Γ, is weak: its Kane energy 2|p|²/m is 0.61 eV, as a mean over polarisations. The first transition at that point whose mean Kane energy is 1 eV or more lies 0.21 eV higher.", "Some polarisation reaches 1 per μm at 6.47 eV, and at 7.00 eV all of them do, a spread of 0.52 eV. The first polarisation lies at 31° from a and the last nearly perpendicular to the ac plane, 79° apart.", "Up to 13 eV, the mean ε₂, smoothed by 0.1 eV, has peaks of 0.63 at 7.7 eV and 2.8 at 9.6 eV."]}, "run_times": {"this_property": ["HSE06 single point with band energies (32 atoms, 18 k-points, bands at 7 k-points): 31 s on 16 vCPUs (Intel Xeon).", "r²SCAN+rVV10 single point with independent-particle optics (32 atoms, 48 k-points, 24-point k-mesh for the optics, 147 bands, k·p interpolation between the k-points): 16 s on 16 vCPUs (AMD EPYC).", "r²SCAN+rVV10 single point with independent-particle optics (32 atoms, 48 k-points, 1 k-point for the optics, 64 empty bands): 20 s on 16 vCPUs (Intel Xeon).", "Together these used 18 vCPU-minutes."]}}